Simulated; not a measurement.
{"formula": "SrLa5F17", "space_group": "P1", "property": "electronic permittivity and Born charges", "method": {"name": "HSE06 perturbation theory, with the ions held, on the structure from r²SCAN", "program": "dft", "known_error": "In our tests of HSE06 on 19 crystals without moments, the electronic permittivity was typically 2% from the measured one, and at worst 35% too low."}, "notes": ["The indices and the reflectance, at normal incidence, hold well below the gap and above the vibrations, and the polarisability is by Clausius and Mossotti's relation. A single permittivity is a mean over directions, and the single index and the reflectance follow from the mean electronic permittivity. The principal indices are listed lowest first, and the birefringence is their spread.", "Tensors have x along a and y in the plane of a and b, and a Born tensor is that of the atom at its site's listed position, with a row for each direction of the field. An element's sites are numbered in the structure's order.", "The structure's stability wasn't tested in HSE06.", "The remaining notes are on the crystal's structure and ground state.", "The gap of a halide in r²SCAN is typically 25 to 35% too narrow, by our tests."], "caution": "The crystal's structure or ground state is in some doubt; see the notes after the results.", "values": {"electronic_permittivity": 2.52, "refractive_index": 1.59, "principal_refractive_indices": [1.583, 1.586, 1.593], "birefringence": 0.01, "reflectance_below_the_gap": 0.052, "electronic_polarisability_Å3_per_formula_unit": 26.4, "electronic_permittivity_tensor": [[2.54, 0, 0.01], [0, 2.51, 0], [0.01, 0, 2.51]], "born_charges_e": [{"site": "Sr", "mean": 2.55, "tensor": [[2.7, 0.02, 0.1], [0.02, 2.66, 0.02], [0.2, 0.05, 2.29]]}, {"site": "La1", "mean": 4.04, "tensor": [[3.99, 0.02, 0.02], [-0.1, 3.99, -0.08], [-0.1, 0.08, 4.14]]}, {"site": "La2", "mean": 4.03, "tensor": [[4.06, -0.02, -0.05], [-0.05, 4.05, -0.02], [-0.1, -0.02, 3.99]]}, {"site": "La3", "mean": 4.04, "tensor": [[4.16, 0.21, 0.03], [0.26, 3.91, -0.18], [0.09, -0.07, 4.05]]}, {"site": "La4", "mean": 4.04, "tensor": [[4.0, -0.02, -0.01], [0.09, 3.97, 0.1], [-0.05, -0.1, 4.14]]}, {"site": "La5", "mean": 4.04, "tensor": [[4.11, -0.17, 0.07], [-0.19, 3.99, 0.26], [0.13, 0.16, 4.02]]}, {"site": "F1", "mean": -1.31, "tensor": [[-1.6, -0.01, 0.14], [-0.02, -1.23, -0.01], [0.13, -0.01, -1.1]]}, {"site": "F2", "mean": -1.33, "tensor": [[-1.17, 0.2, 0.01], [0.21, -1.08, -0.18], [-0.01, -0.18, -1.75]]}, {"site": "F3", "mean": -1.3, "tensor": [[-1.12, -0.06, -0.2], [-0.05, -0.99, 0.08], [-0.2, 0.07, -1.8]]}, {"site": "F4", "mean": -1.34, "tensor": [[-1.2, 0.19, -0.1], [0.17, -1.25, 0.19], [-0.07, 0.17, -1.58]]}, {"site": "F5", "mean": -1.36, "tensor": [[-1.77, -0.04, 0.02], [-0.05, -1.61, 0.01], [0.03, 0.02, -0.69]]}, {"site": "F6", "mean": -1.36, "tensor": [[-1.26, -0.16, -0.11], [-0.18, -1.1, 0.09], [-0.1, 0.07, -1.72]]}, {"site": "F7", "mean": -1.33, "tensor": [[-1.75, -0.26, -0.04], [-0.27, -1.48, 0.06], [-0.03, 0.05, -0.76]]}, {"site": "F8", "mean": -1.34, "tensor": [[-0.95, 0.01, -0.21], [0.01, -1.38, -0.01], [-0.19, -0.02, -1.69]]}, {"site": "F9", "mean": -1.35, "tensor": [[-1.16, -0.16, -0.14], [-0.14, -1.29, -0.16], [-0.12, -0.14, -1.59]]}, {"site": "F10", "mean": -1.31, "tensor": [[-1.23, 0.03, -0.04], [0.01, -1.87, 0], [-0.03, 0, -0.84]]}, {"site": "F11", "mean": -1.32, "tensor": [[-1.05, -0.14, 0.16], [-0.15, -1.13, 0.1], [0.14, 0.09, -1.77]]}, {"site": "F12", "mean": -1.33, "tensor": [[-1.28, 0.09, 0.21], [0.09, -0.97, 0.15], [0.2, 0.13, -1.74]]}, {"site": "F13", "mean": -1.36, "tensor": [[-1.21, 0.13, -0.01], [0.15, -1.17, -0.14], [-0.02, -0.13, -1.69]]}, {"site": "F14", "mean": -1.39, "tensor": [[-1.62, 0.02, -0.01], [0.02, -1.88, 0], [-0.06, 0.01, -0.65]]}, {"site": "F15", "mean": -1.33, "tensor": [[-1.24, -0.12, 0.21], [-0.13, -0.99, -0.16], [0.21, -0.14, -1.77]]}, {"site": "F16", "mean": -1.36, "tensor": [[-1.73, 0.01, 0.01], [0.02, -1.68, -0.01], [0.01, -0.03, -0.68]]}, {"site": "F17", "mean": -1.32, "tensor": [[-1.69, 0.25, -0.05], [0.28, -1.47, -0.08], [-0.04, -0.07, -0.81]]}]}, "structure": {"cell": {"a": 7.118, "b": 7.215, "c": 7.342, "alpha": 89.28, "beta": 89.6, "gamma": 60.61}, "sites": [["Sr", "1a", 0.0011, 0.009, -0.0025], ["La", "1a", 0.3438, 0.3278, 0.0323], ["La", "1a", 0.3442, 0.0101, 0.5267], ["La", "1a", 0.6478, 0.3584, 0.5311], ["La", "1a", 0.6794, 0.6729, 0.0323], ["La", "1a", 0.9943, 0.6639, 0.5312], ["F", "1a", 0.0257, 1.0074, 0.6452], ["F", "1a", 0.0276, 0.6378, 0.2016], ["F", "1a", 0.2601, 1.0301, 0.2131], ["F", "1a", 0.299, 0.3774, 0.6947], ["F", "1a", 0.3167, 0.6861, 0.4738], ["F", "1a", 0.3693, 0.3096, 0.3607], ["F", "1a", 0.3497, 0.6587, 0.9999], ["F", "1a", 0.383, 0.0038, 0.8597], ["F", "1a", 0.6571, 0.646, 0.6958], ["F", "1a", 0.6643, 0.0032, 0.1074], ["F", "1a", 0.7062, 0.3468, 0.2072], ["F", "1a", 0.6618, 0.2883, 0.8516], ["F", "1a", 0.6568, 0.7094, 0.3614], ["F", "1a", 0.6809, 0.009, 0.5483], ["F", "1a", 0.9437, 0.7316, 0.8485], ["F", "1a", 0.9955, 0.3384, 0.4886], ["F", "1a", 1.0035, 0.3519, -0.0401]], "relaxed_in": "r²SCAN", "starting_structure": "a calculated one from the Materials Project"}, "ground_state": {"method": "r²SCAN", "program": "dft", "energy_above_hull_meV_per_atom": 28, "magnetic_order": "none"}, "notes_on_the_results": {"notes": ["The remaining notes are on the crystal's structure and ground state.", "The crystal's relaxation moved far from the starting structure."]}, "run_times": {"this_property": ["HSE06 single point (23 atoms, 8 k-points): 15 s on 16 vCPUs (AMD EPYC).", "HSE06 DFPT permittivity and Born charges with their ground state (23 atoms, 8 k-points, further k-points of its own for the field's response): 3.0 min on 16 vCPUs (Intel Xeon).", "Together these used 53 vCPU-minutes."]}}